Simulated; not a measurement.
{"material": "amorphous SiO₂/largely crystalline HfO₂ with an oxide layer of 75% Nb and 25% Ca", "family": "dipole layers between amorphous silica and largely crystalline hafnia", "design": {"dopant": "Ca", "codopant": "Nb", "share": 75}, "added_cations_1e14_per_cm2": {"Ca": 1.81, "Nb": 5.44}, "method": "Learned potentials made this structure. NEP89 quenched the two films, and PET-MAD relaxed them, and then, with every mass set to 25 u, melted the middle of the stack at 5000 K, held it at 3200 K for 4.5 ps, cooled it to 1400 K in 9 ps and then to 100 K, and relaxed it. r²SCAN at 500 eV (PAW, Γ point, dipole correction) then relaxed it for up to 12 steps, towards 0.12 eV/Å. Atoms tagged 0 stayed where the potentials put them, and those tagged 2 moved as one body. The undoped stacks' and crystalline oxides' values were calculated beforehand in the DFT code, with the same PAW files. A threshold shift is the vacuum step of a blank, which is the same stack with a layer of HfO₂, less this stack's.", "check_against_measurements": "This method missed its check: for six elements, differences between mean shifts were 0.32 V off, where 0.25 was allowed and predicting no change gives 0.44. That supports a large change's direction, and not its size. The other quantities are unchecked. No measured shift was compared for Ca. No measured shift was compared for Nb.", "limits": "There is no silicon channel, gate metal or fixed charge, and the layer was put at the interface by hand. The potentials have no explicit long-range electrostatics. PET-MAD's energies favour large dipoles more than r²SCAN's do, so it probably exaggerates differences between layers. The slab's free faces can set its gap. The melt's height is fixed by an assumed volume for each oxide, which the added thickness mostly repeats.", "note": "This is one small glass. Its step scatters from glass to glass by 0.6 to 1.2 V, depending on the layer, so only the mean of many is a prediction. A state's shares are as the DFT code divides it among the atoms, and another division would give other shares.", "zero_of_the_shifts": "The blank only adds HfO₂ to HfO₂, which should shift nothing, yet its vacuum step lies 0.26 ± 0.05 V from that of the stack with no layer, for an unknown cause. So the zero of these shifts is unsure by about that much, and those from the blank were mostly more negative than the measured ones.", "threshold_shift_of_all_cells_V": {"mean": -0.289, "standard_error": 0.073, "cells": 126, "mean_from_the_stack_with_no_layer": -0.029}, "r2SCAN": {"vacuum_step_hafnia_less_silica_eV": -2.43, "slab_gap_eV": 2.804, "highest_filled_state_shares": {"Si": 0.04, "O": 0.94, "Hf": 0.0, "Nb": 0.0, "Ca": 0.02}, "lowest_empty_state_shares": {"Si": 0.0, "O": 0.32, "Hf": 0.06, "Nb": 0.62, "Ca": 0.0}, "threshold_shift_V": 0.647, "largest_force_left_eV_per_angstrom": 0.073, "dopants": {"Ca": {"effective_coordination_number": 5.04, "oxygen_bond_angstrom": 2.395, "share_of_its_oxygens_on_Si": 0.54, "share_of_its_oxygens_on_Hf": 0.62}, "Nb": {"effective_coordination_number": 5.26, "oxygen_bond_angstrom": 1.947, "share_of_its_oxygens_on_Si": 0.37, "share_of_its_oxygens_on_Hf": 0.44}}, "Si_O_Si_bridges": 40, "oxygens_on_one_Si": 16, "O_O_bonds": 0}, "structure_from_the_learned_potentials": {"cell_angstrom": [10.5, 10.5, 30.0], "elements": "Si Si Si O O Si O Si O O O O O Si O Si O Si O O O Si O O Si O O O O O Si Si Si O Si Si O Si O O O O Si O Si O O O O O Si Si O O O Si Si O O O Si O O Si O O O O O O O O O O Hf O Hf Hf Hf O O Hf O O O O O O Hf Hf O Hf Hf O O Hf Hf O O Hf Hf Hf O O O Hf O Hf O Hf Hf O O O O O Hf O O Hf O O O O O O O O O O Hf O O O O O Hf O O Hf O O O Hf Nb O O Nb O O Nb O Ca Nb O O O O Nb Nb O O O O Ca O O O O", "tags": "0111111110000101010111011111001000110011111001111100000000010000100101112111222211211221122121221212212121112212111211221111212112112221212222211111111111111111111111111", "positions_angstrom": [[6.223, 4.49, 6.818], [6.144, 4.19, 10.012], [8.53, 2.412, 10.67], [3.396, 3.339, 13.285], [8.334, 2.062, 14.397], [0.753, 5.748, 11.11], [0.95, 4.954, 9.699], [9.64, 1.703, 13.488], [9.703, 3.438, 10.364], [4.187, 0.811, 6.167], [7.568, 8.087, 6.269], [6.368, 3.982, 8.346], [7.666, 4.291, 6.07], [6.602, 10.037, 12.496], [9.73, 7.758, 7.75], [4.768, 4.112, 12.793], [4.166, 2.169, 8.361], [2.782, 3.599, 17.44], [9.373, 4.705, 8.004], [4.874, 5.558, 13.586], [6.023, 2.117, 15.663], [3.816, 6.602, 14.269], [4.89, 8.663, 6.622], [10.332, 8.904, 11.405], [6.713, 2.121, 14.212], [6.631, 5.704, 10.134], [6.985, 10.489, 11.011], [9.0, 1.658, 12.005], [3.679, 10.112, 8.461], [10.27, 10.38, 7.478], [7.484, 0.146, 9.492], [9.988, 9.17, 8.491], [6.169, 7.696, 7.078], [6.127, 0.39, 8.643], [6.287, 7.247, 10.171], [3.969, 8.396, 11.817], [9.416, 6.224, 5.72], [9.2, 7.764, 6.215], [7.13, 3.172, 10.773], [1.655, 7.067, 10.833], [6.163, 0.824, 13.399], [9.73, 6.276, 11.423], [1.271, 8.625, 10.668], [8.571, 9.499, 9.169], [10.389, 3.931, 9.017], [4.768, 7.56, 10.69], [8.424, 1.457, 9.389], [7.437, 7.81, 11.15], [1.228, 4.97, 12.455], [8.234, 0.183, 17.591], [9.216, 4.729, 6.374], [3.746, 9.859, 6.841], [6.428, 7.874, 8.701], [5.076, 3.48, 6.212], [2.205, 9.547, 6.3], [0.645, 10.102, 6.144], [0.906, 2.618, 6.475], [0.977, 9.071, 9.112], [0.717, 1.18, 5.672], [4.878, 4.174, 11.126], [3.995, 2.358, 6.741], [5.842, 6.102, 6.78], [2.51, 2.918, 6.349], [4.596, 0.791, 9.124], [4.383, 1.007, 10.671], [0.59, 2.769, 8.095], [10.373, 3.712, 5.798], [2.66, 9.3, 11.307], [10.183, 8.895, 5.449], [2.369, 9.63, 14.858], [6.116, 3.352, 13.34], [3.38, 7.549, 13.038], [9.775, 4.58, 22.729], [0.589, 0.342, 17.278], [8.095, 6.477, 19.062], [2.596, 7.422, 18.256], [1.026, 0.445, 23.022], [6.275, 8.354, 24.118], [2.771, 3.107, 24.121], [6.275, 9.827, 22.729], [8.461, 6.75, 16.944], [9.686, 3.726, 20.406], [6.275, 1.855, 22.536], [9.884, 7.782, 18.787], [4.406, 0.011, 20.925], [4.523, 1.81, 24.494], [1.025, 1.815, 24.494], [2.516, 5.754, 14.701], [6.221, 3.797, 20.422], [9.775, 3.109, 24.121], [2.776, 9.83, 22.735], [9.836, 8.908, 20.771], [6.272, 3.106, 24.12], [0.894, 8.405, 16.506], [1.025, 7.063, 24.494], [9.778, 8.358, 24.123], [4.45, 0.783, 18.951], [2.775, 1.858, 22.535], [6.418, 7.544, 18.904], [4.525, 0.443, 23.02], [4.523, 5.692, 23.014], [3.035, 8.771, 16.621], [6.278, 7.104, 22.532], [4.51, 5.128, 20.866], [8.021, 1.811, 24.492], [0.976, 1.103, 19.186], [7.899, 2.709, 20.573], [2.816, 3.822, 20.639], [8.026, 7.06, 24.488], [1.024, 5.697, 23.018], [6.231, 8.782, 20.511], [1.021, 4.257, 24.547], [9.635, 2.213, 18.971], [2.602, 10.259, 19.139], [4.322, 4.088, 17.156], [4.524, 4.252, 24.542], [1.038, 6.437, 19.149], [1.116, 7.935, 20.568], [9.781, 1.86, 22.537], [2.776, 8.356, 24.121], [4.404, 7.954, 20.456], [6.25, 10.33, 19.249], [1.198, 5.338, 20.894], [8.082, 10.488, 20.942], [8.023, 4.253, 24.543], [8.003, 5.238, 20.848], [9.777, 9.83, 22.734], [8.118, 7.911, 20.636], [4.191, 7.464, 15.606], [6.274, 4.577, 22.729], [2.813, 9.075, 20.723], [9.28, 9.414, 15.636], [4.526, 7.058, 24.487], [2.774, 7.107, 22.534], [9.786, 7.109, 22.535], [1.927, 3.56, 16.091], [8.024, 5.692, 23.016], [5.084, 9.379, 12.49], [2.772, 4.58, 22.732], [8.025, 0.442, 23.021], [4.527, 9.5, 24.546], [8.024, 9.502, 24.546], [1.027, 9.506, 24.551], [6.195, 3.499, 17.035], [8.676, 5.801, 15.385], [10.385, 5.096, 15.088], [6.384, 2.2, 18.569], [1.46, 4.253, 14.233], [4.26, 10.142, 17.294], [7.873, 9.282, 13.126], [7.988, 0.978, 19.234], [1.088, 2.774, 20.442], [4.558, 6.321, 18.754], [0.506, 9.263, 14.67], [0.326, 2.774, 13.737], [6.575, 4.85, 18.708], [9.861, 5.139, 18.971], [0.078, 7.822, 13.679], [8.955, 7.803, 12.322], [9.876, 9.446, 17.385], [9.832, 10.245, 19.3], [10.44, 0.315, 13.729], [7.464, 4.476, 15.837], [2.722, 2.165, 18.254], [3.708, 1.026, 12.647], [1.014, 0.028, 21.019], [4.446, 2.687, 20.183], [2.392, 4.681, 18.694], [8.208, 6.658, 13.808]]}, "structure_after_r2SCAN": {"cell_angstrom": [10.5, 10.5, 30.0], "elements": "Si Si Si O O Si O Si O O O O O Si O Si O Si O O O Si O O Si O O O O O Si Si Si O Si Si O Si O O O O Si O Si O O O O O Si Si O O O Si Si O O O Si O O Si O O O O O O O O O O Hf O Hf Hf Hf O O Hf O O O O O O Hf Hf O Hf Hf O O Hf Hf O O Hf Hf Hf O O O Hf O Hf O Hf Hf O O O O O Hf O O Hf O O O O O O O O O O Hf O O O O O Hf O O Hf O O O Hf Nb O O Nb O O Nb O Ca Nb O O O O Nb Nb O O O O Ca O O O O", "tags": "0111111110000101010111011111001000110011111001111100000000010000100101112111222211211221122121221212212121112212111211221111212112112221212222211111111111111111111111111", "positions_angstrom": [[6.223, 4.49, 6.818], [6.196, 4.17, 9.993], [8.565, 2.396, 10.607], [3.474, 3.343, 13.241], [8.454, 1.974, 14.26], [0.872, 5.765, 11.0], [1.015, 4.928, 9.624], [9.771, 1.677, 13.346], [9.698, 3.482, 10.368], [4.187, 0.811, 6.167], [7.568, 8.087, 6.269], [6.368, 3.982, 8.346], [7.666, 4.291, 6.07], [6.68, 9.988, 12.454], [9.73, 7.758, 7.75], [4.875, 4.077, 12.737], [4.166, 2.169, 8.361], [3.062, 3.692, 17.169], [9.373, 4.705, 8.004], [5.001, 5.516, 13.536], [6.214, 2.076, 15.624], [3.931, 6.555, 14.208], [4.89, 8.663, 6.622], [10.464, 8.92, 11.43], [6.827, 2.039, 14.139], [6.726, 5.668, 10.146], [7.034, 10.519, 10.993], [9.114, 1.591, 11.88], [3.679, 10.112, 8.461], [10.27, 10.38, 7.478], [7.497, 0.163, 9.46], [9.988, 9.17, 8.491], [6.169, 7.696, 7.078], [6.127, 0.39, 8.643], [6.343, 7.204, 10.145], [4.042, 8.335, 11.776], [9.416, 6.224, 5.72], [9.2, 7.764, 6.215], [7.152, 3.123, 10.757], [1.776, 7.076, 10.712], [6.214, 0.74, 13.392], [9.857, 6.297, 11.306], [1.362, 8.63, 10.63], [8.571, 9.499, 9.169], [10.389, 3.931, 9.017], [4.821, 7.47, 10.67], [8.438, 1.473, 9.307], [7.496, 7.808, 11.095], [1.417, 4.992, 12.321], [8.596, 0.437, 17.288], [9.216, 4.729, 6.374], [3.746, 9.859, 6.841], [6.428, 7.874, 8.701], [5.076, 3.48, 6.212], [2.205, 9.547, 6.3], [0.645, 10.102, 6.144], [0.906, 2.618, 6.475], [0.977, 9.071, 9.112], [0.717, 1.18, 5.672], [4.924, 4.156, 11.09], [3.995, 2.358, 6.741], [5.842, 6.102, 6.78], [2.51, 2.918, 6.349], [4.596, 0.791, 9.124], [4.399, 0.986, 10.676], [0.59, 2.769, 8.095], [10.373, 3.712, 5.798], [2.75, 9.278, 11.292], [10.183, 8.895, 5.449], [2.623, 9.721, 14.584], [6.18, 3.27, 13.298], [3.438, 7.48, 12.983], [10.091, 4.572, 22.411], [0.922, 0.464, 17.012], [8.369, 6.556, 18.776], [2.889, 7.625, 18.097], [1.342, 0.437, 22.704], [6.591, 8.345, 23.801], [3.087, 3.098, 23.803], [6.591, 9.819, 22.412], [8.725, 6.755, 16.715], [10.034, 3.845, 20.114], [6.591, 1.846, 22.218], [10.182, 7.906, 18.5], [4.748, 0.017, 20.593], [4.839, 1.802, 24.176], [1.341, 1.807, 24.176], [2.658, 5.706, 14.688], [6.538, 3.862, 20.146], [10.091, 3.1, 23.803], [3.092, 9.822, 22.417], [10.129, 8.965, 20.456], [6.588, 3.097, 23.803], [1.182, 8.53, 16.283], [1.341, 7.055, 24.177], [10.094, 8.349, 23.805], [4.792, 0.869, 18.654], [3.091, 1.849, 22.218], [6.727, 7.667, 18.581], [4.841, 0.435, 22.703], [4.839, 5.683, 22.696], [3.301, 8.942, 16.379], [6.594, 7.095, 22.214], [4.818, 5.19, 20.547], [8.337, 1.802, 24.174], [1.295, 1.206, 18.928], [8.248, 2.792, 20.301], [3.148, 3.877, 20.287], [8.342, 7.052, 24.17], [1.34, 5.688, 22.7], [6.538, 8.891, 20.189], [1.337, 4.249, 24.23], [9.984, 2.333, 18.7], [2.926, 10.35, 18.803], [4.582, 4.22, 16.864], [4.839, 4.243, 24.224], [1.326, 6.536, 18.872], [1.398, 7.981, 20.331], [10.097, 1.851, 22.219], [3.092, 8.347, 23.803], [4.739, 8.005, 20.165], [6.597, 10.429, 18.902], [1.473, 5.384, 20.586], [8.361, 10.548, 20.639], [8.339, 4.244, 24.225], [8.323, 5.303, 20.557], [10.093, 9.822, 22.416], [8.407, 7.987, 20.358], [4.367, 7.476, 15.493], [6.59, 4.569, 22.411], [3.12, 9.097, 20.34], [9.522, 9.463, 15.43], [4.842, 7.05, 24.17], [3.09, 7.098, 22.216], [10.102, 7.101, 22.217], [2.151, 3.463, 15.891], [8.34, 5.684, 22.698], [5.178, 9.296, 12.447], [3.088, 4.571, 22.414], [8.341, 0.433, 22.703], [4.843, 9.492, 24.228], [8.34, 9.494, 24.229], [1.343, 9.497, 24.233], [6.456, 3.604, 16.803], [8.941, 5.797, 15.163], [10.602, 5.058, 14.934], [6.69, 2.344, 18.37], [1.686, 4.18, 14.033], [4.586, 10.289, 16.966], [7.977, 9.264, 13.07], [8.31, 1.116, 18.974], [1.406, 2.846, 20.209], [4.862, 6.441, 18.411], [0.731, 9.252, 14.435], [0.439, 2.777, 13.575], [6.862, 4.962, 18.438], [10.165, 5.251, 18.68], [0.177, 7.735, 13.64], [9.036, 7.794, 12.215], [10.173, 9.602, 17.138], [10.114, 10.367, 19.036], [10.629, 0.315, 13.55], [7.756, 4.434, 15.589], [3.067, 2.321, 18.097], [3.729, 0.865, 12.664], [1.343, 0.065, 20.695], [4.787, 2.731, 19.969], [2.661, 4.81, 18.378], [8.32, 6.609, 13.616]]}, "run_times": ["melt and quench of 2 cells with the learned potential PET-MAD, 64 runs (169 atoms): 3,051 to 6,367 s each on 4 vCPUs (AMD EPYC).", "r²SCAN relaxation, 128 runs (169 atoms): 98 to 828 s each on 16 vCPUs (AMD EPYC, Intel Xeon).", "HSE06 single point, 3 runs (169 atoms): 492 to 898 s each on 16 vCPUs (AMD EPYC, Intel Xeon)."]}